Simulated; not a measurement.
{"formula": "NiIr2S4", "space_group": "Fd-3m", "property": "magnetic ground state among collinear orders", "method": {"name": "r²SCAN", "program": "dft", "known_error": "On metals of V to Ni other than oxides and halides in our tests, it told rightly whether a magnet has a net moment or is an antiferromagnet in 82 of 96, made strong magnets' net moments 14% too large on average, and gave moments to 13 of 22 that have no magnetic order. Its competing phases and elements may have used any of our builds. Put on one zero, their energies agreed within 0.13 meV per atom in nine of ten, but about one magnetic run in fifty ended in another state."}, "notes": ["The moments are spins alone, and a site's is that within a sphere whose radius is about 0.4 of its atom's shortest bond.", "The values with spin–orbit coupling rest on a further run, with no atom moved and the spins started along c. All the others leave it out.", "Plain r²SCAN's moments in the antiferromagnetic metals that we tested were about right where the measured ones are large, but 1 to 2 μB too high where those are about 2 μB or less. Plain r²SCAN also gives moments, small or large, to many metals that have no magnetic order.", "Without a U, r²SCAN can turn an insulating sulfide or selenide with moments into a metal, as r²SCAN did GaV₄S₈ in our tests, though most such metals had no gap in HSE06 either."], "caution": "Some of these results are doubtful; see the notes after them.", "structure": {"origin_choice": 2, "cell": {"a": 9.769}, "sites": [["Ni", "8a", 0.125, 0.125, 0.125], ["Ir", "16d", 0.5, 0.5, 0.5], ["S", "32e", 0.2576, 0.2576, 0.2576]], "relaxed_in": "r²SCAN", "starting_structure": "a calculated one from the Open Quantum Materials Database"}, "values": {"magnetic_order": "antiferromagnetic", "kind_of_order_is_decided_in_this_method": true, "net_moment_μB_per_formula_unit": 0.0, "site_moments_μB": {"Ni": [0.84, -0.84], "S": [0.04, -0.04, 0.0]}, "with_spin_orbit": {"sizes_of_spin_moments_μB": {"Ni": 0.83}}, "without_it_on_the_same_k_points": {"sizes_of_spin_moments_μB": {"Ni": 0.84}}, "list_of_orders": [{"order": "spins opposed in 3/4 of the Ni–Ni pairs at 4.21 Å", "energy_meV_per_magnetic_atom": -23}, {"order": "the ground state's order (spins opposed in 1/4 of the Ni–Ni pairs at 4.21 Å)", "energy_meV_per_magnetic_atom": -19.2}, {"order": "no moments", "energy_meV_per_magnetic_atom": -0.7}, {"order": "parallel spins (0.3 μB on Ni)", "energy_meV_per_magnetic_atom": 0}]}, "ground_state": {"method": "r²SCAN", "program": "dft", "energy_above_hull_meV_per_atom": 18}, "notes_on_the_results": {"notes": ["By their coarse meshes of k-points, the list's energies can be several meV off.", "Spins are opposed in 1/4 of the Ni–Ni pairs at 4.23 Å. The spins form (111) layers 1.4 to 4.2 Å apart, two up and two down.", "This is the lowest state found from ten collinear starts. The list's distances and energies, per Ni, are from rougher runs with fewer k-points, on the structure relaxed from parallel spins. With the two compared states relaxed and with the full k-points, this state lies 21 meV per Ni below parallel spins. The order that is lowest in the list ends 1.3 meV per Ni above this one.", "In its magnetic order, a distortion strains the crystal by up to 0.4% and shifts atoms by up to 0.02 Å, which is averaged out in the structure that is given."]}}